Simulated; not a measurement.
{"formula": "CaF2", "space_group": "Fm-3m", "property": "a dopant's or impurity's charge states, levels and formation energy", "of": {"defect": "Pd on Ca's site"}, "series": ["Guests on Ca's site in CaF2 (Fm-3m)", "Pd on Ca's site in different crystals"], "results": {"r²SCAN": {"method": {"name": "r²SCAN supercell at one k-point, searched from several starting structures in PBEsol, corrected for its size, and set against HSE06's band edges", "program": "VASP 6.6.1 for the supercells and the alignment of the band edges, and our DFT code for the host's permittivities, gap in HSE06 and competing phases, with our own scripts for the search, the relaxations and the size correction", "known_error": "As it's run here, against 33 measured levels of 4d and 5d metals on a site (21 in Si or Ge), this method was 0.18 eV off on average, or 14% of the gap (35% at worst), and mostly too high, where guessing mid-gap is 26% off. Any that it didn't find in the gap (5) count as at its edge. That passed our mark. The tests of the method as it's run here weren't blind: the calculation, and our rules for which values count, were refined after results on those cases had been seen, though nothing was fitted to them. Formation energies were checked only for 8 interstitial 3d metals in Si, and were 0.43 eV (16%) from measured ones on average, and mostly too low.", "formation_energies": "They are VASP's, and aren't shifted to our DFT code's, since no repeat in that code gave one. Only one of the host's elements is set by our DFT code's formation energy of the host. VASP's PAW files here are lighter, and on 247 binary compounds such files' formation energies differed from our DFT code's by 2% on average, but by up to 0.6 eV an ion in oxides."}, "values": {"stable_charges": null, "transition_levels": null, "formation_energy_with_fermi_level_at_valence_band_top_eV": null, "formation_energy_with_fermi_level_in_mid_gap_eV": null}}, "HSE06": {"method": {"name": "HSE06 supercell at one k-point, with the atoms relaxed from where r²SCAN left them after a search in PBEsol, and also from where the other hybrid did, and corrected for its size", "program": "Our DFT code, after the semilocal runs in VASP 6.6.1, with our own scripts for the search, the relaxations and the size correction", "known_error": "As it's run here, against 33 measured levels of 4d and 5d metals on a site (21 in Si or Ge), this method was 0.12 eV off on average, or 10% of the gap (32% at worst), and mostly too high, where guessing mid-gap is 26% off. Any that it didn't find in the gap (6) count as at its edge. That passed our mark. The tests of the method as it's run here weren't blind: the calculation, and our rules for which values count, were refined after results on those cases had been seen, though nothing was fitted to them."}, "values": {"stable_charges": null, "transition_levels": null}}, "DD-RSH-CAM": {"method": {"name": "DD-RSH-CAM supercell at one k-point, with the atoms relaxed from where r²SCAN left them after a search in PBEsol, and also from where the other hybrid did, and corrected for its size", "program": "Our DFT code, after the semilocal runs in VASP 6.6.1, with our own scripts for the search, the relaxations and the size correction", "known_error": "As it's run here, against 31 measured levels of 4d and 5d metals on a site (21 in Si or Ge), this method was 0.17 eV off on average, or 13% of the gap (32% at worst), and mostly too high, where guessing mid-gap is 25% off. Any that it didn't find in the gap (6) count as at its edge. That passed our mark. It gave no value for 2 more. The tests of the method as it's run here weren't blind: the calculation, and our rules for which values count, were refined after results on those cases had been seen, though nothing was fitted to them."}, "values": {"stable_charges": null, "transition_levels": null}}}, "explaining_quantities": {"about": "These are for the first supercell, and the charges that came out stable, except those whose energy is only an estimate. Each functional relaxes from the last one's structure, and stops once it's predicted to gain under 8 meV more (16 in r²SCAN, after its first step), so distances may be a few hundredths of an Å off its own minimum, or still the last one's. One k-point can split bonds that should be equal, by as much as 6% for a soft centre in a narrow gap, and so a splitting of that size doesn't show a real distortion. A guest's move off its site may be false too. Orbitals are Kohn–Sham ones at the supercell's one k-point, which misses the band edges, and count from that functional's own valence-band top with no correction for the cell's charge, so they aren't transition levels. The nearest atoms needn't all be bonded.", "host_band_edges_on_r²SCAN's_structure_with_the_mean_potentials_aligned": {"r²SCAN": {"valence_band_top_eV": 0.0, "conduction_band_bottom_eV": 8.04}, "HSE06": {"valence_band_top_eV": -1.04, "conduction_band_bottom_eV": 8.41}}, "r²SCAN": {"moments_and_shares": "within VASP's atomic spheres", "nearest_atoms_of_the_replaced_atom_Å": {"F": [2.35, 2.35, 2.35, 2.35, 2.35, 2.35, 2.35, 2.35]}, "by_charge": {"+2": {"is_settled": false, "nearest_atoms_Å": {"F": [1.95, 1.95, 1.95, 1.95, 1.95, 1.96, 2.78, 2.78]}, "guest_off_its_site_Å": 0.0, "largest_move_of_a_host_atom_Å": 0.49, "the_cell's_moment_μB": 0, "highest_filled_orbital": {"eV": 0.14, "percent_on_the_guest": 7}, "lowest_empty_orbital": {"eV": 1.97, "percent_on_the_guest": 59}}, "+1": {"is_settled": false, "no_atom_moved_in_this_functional": true, "nearest_atoms_Å": {"F": [2.22, 2.22, 2.22, 2.22, 2.22, 2.22, 2.22, 2.23]}, "guest_off_its_site_Å": 0.0, "largest_move_of_a_host_atom_Å": 0.14, "the_cell's_moment_μB": 3, "moment_on_the_guest_μB": 1.98, "highest_filled_orbital": {"eV": 0.36}, "lowest_empty_orbital": {"eV": 2.34, "percent_on_the_guest": 69}}, "0": {"is_settled": false, "nearest_atoms_Å": {"F": [1.97, 1.97, 1.97, 1.97, 3.26, 3.26], "Ca": [3.25, 3.27]}, "guest_off_its_site_Å": 1.12, "largest_move_of_a_host_atom_Å": 0.15, "the_cell's_moment_μB": 0, "highest_filled_orbital": {"eV": 1.64, "percent_on_the_guest": 89}, "lowest_empty_orbital": {"eV": 3.79, "percent_on_the_guest": 70}}, "-1": {"is_settled": false, "nearest_atoms_Å": {"F": [2.28, 2.28, 2.55, 2.56, 2.55, 2.56, 2.59, 2.59]}, "guest_off_its_site_Å": 0.0, "largest_move_of_a_host_atom_Å": 0.24, "the_cell's_moment_μB": 1, "moment_on_the_guest_μB": 0.92, "highest_filled_orbital": {"eV": 4.66, "percent_on_the_guest": 94}, "lowest_empty_orbital": {"eV": 5.73, "percent_on_the_guest": 91}}, "-2": {"is_settled": false, "nearest_atoms_Å": {"F": [2.4, 2.4, 2.42, 2.72, 2.94, 2.97, 2.99], "Ca": [3.13]}, "guest_off_its_site_Å": 0.88, "largest_move_of_a_host_atom_Å": 1.25, "the_cell's_moment_μB": 0, "highest_filled_orbital": {"eV": 5.31, "percent_on_the_guest": 95}, "lowest_empty_orbital": {"eV": 7.27, "percent_on_the_guest": 56}}, "-3": {"is_settled": false, "nearest_atoms_Å": {"F": [2.53, 2.6, 2.64, 3.07, 3.1, 3.12], "Ca": [2.89, 2.9, 2.91]}, "guest_off_its_site_Å": 1.15, "largest_move_of_a_host_atom_Å": 2.01, "the_cell's_moment_μB": 1, "moment_on_the_guest_μB": 0.28, "highest_filled_orbital": {"eV": 5.72, "percent_on_the_guest": 66}, "lowest_empty_orbital": {"eV": 6.78, "percent_on_the_guest": 63}}, "-4": {"is_settled": false, "nearest_atoms_Å": {"Ca": [2.77, 2.79, 2.81], "F": [2.91, 2.94, 3.01, 3.13, 3.21, 3.22, 3.27]}, "guest_off_its_site_Å": 1.24, "largest_move_of_a_host_atom_Å": 2.16, "the_cell's_moment_μB": 0, "highest_filled_orbital": {"eV": 5.75, "percent_on_the_guest": 66}, "lowest_empty_orbital": {"eV": 8.54, "percent_on_the_guest": 25}}}}, "HSE06": {"moments_and_shares": "Hirshfeld's and Voronoi's, in our DFT code", "nearest_atoms_of_the_replaced_atom_Å": {"F": [2.35, 2.35, 2.35, 2.35, 2.35, 2.35, 2.35, 2.35]}, "by_charge": {"+2": {"is_settled": false, "nearest_atoms_Å": {"F": [1.92, 1.92, 1.92, 1.92, 1.93, 2.85, 2.86]}, "guest_off_its_site_Å": 0.0, "largest_move_of_a_host_atom_Å": 0.54, "the_cell's_moment_μB": 0, "highest_filled_orbital": {"eV": 0.1, "percent_on_the_guest": 1}, "lowest_empty_orbital": {"eV": 4.04, "percent_on_the_guest": 54}}, "+1": {"is_settled": false, "nearest_atoms_Å": {"F": [1.98, 1.98, 1.98, 1.99, 2.27, 2.27, 2.74, 2.75]}, "guest_off_its_site_Å": 0.01, "largest_move_of_a_host_atom_Å": 0.44, "the_cell's_moment_μB": 1, "moment_on_the_guest_μB": 0.73, "highest_filled_orbital": {"eV": 0.9, "percent_on_the_guest": 44}, "lowest_empty_orbital": {"eV": 4.26, "percent_on_the_guest": 59}}, "0": {"is_settled": false, "nearest_atoms_Å": {"F": [1.96, 1.96, 1.96, 1.96], "Ca": [3.26, 3.27, 3.29, 3.29]}, "guest_off_its_site_Å": 1.13, "largest_move_of_a_host_atom_Å": 0.17, "the_cell's_moment_μB": 0, "highest_filled_orbital": {"eV": 1.61, "percent_on_the_guest": 82}, "lowest_empty_orbital": {"eV": 5.92, "percent_on_the_guest": 66}}, "-1": {"is_settled": false, "nearest_atoms_Å": {"F": [2.31, 2.31, 2.57, 2.57, 2.57, 2.57, 2.6, 2.6]}, "guest_off_its_site_Å": 0.0, "largest_move_of_a_host_atom_Å": 0.25, "the_cell's_moment_μB": 1, "moment_on_the_guest_μB": 0.9, "highest_filled_orbital": {"eV": 4.21, "percent_on_the_guest": 88}, "lowest_empty_orbital": {"eV": 7.6, "percent_on_the_guest": 85}}, "-2": {"is_settled": false, "nearest_atoms_Å": {"F": [2.49, 2.5, 2.52, 2.59, 2.87, 2.94, 2.94], "Ca": [3.22]}, "guest_off_its_site_Å": 0.76, "largest_move_of_a_host_atom_Å": 0.99, "the_cell's_moment_μB": 0, "highest_filled_orbital": {"eV": 5.57, "percent_on_the_guest": 90}, "lowest_empty_orbital": {"eV": 8.83, "percent_on_the_guest": 33}}, "-3": {"is_settled": false, "nearest_atoms_Å": {"F": [2.56, 2.62, 2.66, 3.1, 3.13, 3.15, 3.17], "Ca": [2.89, 2.89, 2.89]}, "guest_off_its_site_Å": 1.18, "largest_move_of_a_host_atom_Å": 2.0, "the_cell's_moment_μB": 1, "moment_on_the_guest_μB": 0.37, "highest_filled_orbital": {"eV": 6.52, "percent_on_the_guest": 46}, "lowest_empty_orbital": {"eV": 8.23, "percent_on_the_guest": 43}}, "-4": {"is_settled": false, "nearest_atoms_Å": {"Ca": [2.79, 2.81, 2.82], "F": [2.92, 2.96, 3.02, 3.14, 3.22, 3.22, 3.28]}, "guest_off_its_site_Å": 1.23, "largest_move_of_a_host_atom_Å": 2.15, "the_cell's_moment_μB": 0, "highest_filled_orbital": {"eV": 6.64, "percent_on_the_guest": 49}, "lowest_empty_orbital": {"eV": 9.88, "percent_on_the_guest": 20}}}}, "DD-RSH-CAM": {"moments_and_shares": "Hirshfeld's and Voronoi's, in our DFT code", "nearest_atoms_of_the_replaced_atom_Å": {"F": [2.35, 2.35, 2.35, 2.35, 2.35, 2.35, 2.35, 2.35]}, "by_charge": {"+4": {"is_settled": false, "nearest_atoms_Å": {"F": [1.85, 1.86, 1.87, 1.87, 1.87, 1.87, 3.03, 3.12]}, "guest_off_its_site_Å": 0.01, "largest_move_of_a_host_atom_Å": 0.92, "the_cell's_moment_μB": 0, "highest_filled_orbital": {"eV": -0.2, "percent_on_the_guest": 0}, "lowest_empty_orbital": {"eV": 8.41, "percent_on_the_guest": 0}}, "+2": {"is_settled": false, "nearest_atoms_Å": {"F": [1.87, 1.87, 1.87, 1.87, 1.87, 1.88, 2.93, 2.93]}, "guest_off_its_site_Å": 0.0, "largest_move_of_a_host_atom_Å": 0.62, "the_cell's_moment_μB": 0, "highest_filled_orbital": {"eV": 0.12, "percent_on_the_guest": 0}, "lowest_empty_orbital": {"eV": 8.95, "percent_on_the_guest": 58}}, "+1": {"is_settled": false, "nearest_atoms_Å": {"F": [2.17, 2.17, 2.18, 2.18, 2.18, 2.18, 2.18, 2.18]}, "guest_off_its_site_Å": 0.01, "largest_move_of_a_host_atom_Å": 0.18, "the_cell's_moment_μB": 3, "moment_on_the_guest_μB": 2.29, "highest_filled_orbital": {"eV": 0.15, "percent_on_the_guest": 1}, "lowest_empty_orbital": {"eV": 8.6, "percent_on_the_guest": 74}}, "0": {"is_settled": false, "nearest_atoms_Å": {"F": [1.94, 1.94, 1.94, 1.94], "Ca": [3.26, 3.27, 3.28, 3.28]}, "guest_off_its_site_Å": 1.15, "largest_move_of_a_host_atom_Å": 0.22, "the_cell's_moment_μB": 0, "highest_filled_orbital": {"eV": 1.8, "percent_on_the_guest": 82}, "lowest_empty_orbital": {"eV": 10.98, "percent_on_the_guest": 69}}, "-1": {"is_settled": false, "nearest_atoms_Å": {"F": [2.33, 2.33, 2.58, 2.58, 2.59, 2.59, 2.61, 2.61]}, "guest_off_its_site_Å": 0.0, "largest_move_of_a_host_atom_Å": 0.26, "the_cell's_moment_μB": 1, "moment_on_the_guest_μB": 0.93, "highest_filled_orbital": {"eV": 4.59, "percent_on_the_guest": 89}, "lowest_empty_orbital": {"eV": 12.96, "percent_on_the_guest": 73}}, "-2": {"is_settled": false, "nearest_atoms_Å": {"F": [2.65, 2.71, 2.71, 2.72, 2.76, 2.76, 2.77, 2.8]}, "guest_off_its_site_Å": 0.13, "largest_move_of_a_host_atom_Å": 0.42, "the_cell's_moment_μB": 0, "highest_filled_orbital": {"eV": 7.0, "percent_on_the_guest": 92}, "lowest_empty_orbital": {"eV": 13.3, "percent_on_the_guest": 25}}, "-3": {"is_settled": false, "nearest_atoms_Å": {"F": [2.65, 2.69, 2.72, 3.14, 3.15, 3.17, 3.17], "Ca": [2.93, 2.93, 2.93]}, "guest_off_its_site_Å": 1.14, "largest_move_of_a_host_atom_Å": 1.96, "the_cell's_moment_μB": 1, "moment_on_the_guest_μB": 0.37, "highest_filled_orbital": {"percent_on_the_guest": 47}, "lowest_empty_orbital": {"eV": 12.26, "percent_on_the_guest": 41}}, "-4": {"is_settled": false, "nearest_atoms_Å": {"Ca": [2.85, 2.86, 2.87], "F": [2.96, 3.0, 3.05, 3.18, 3.24, 3.25, 3.32]}, "guest_off_its_site_Å": 1.17, "largest_move_of_a_host_atom_Å": 2.14, "the_cell's_moment_μB": 0, "highest_filled_orbital": {"eV": 8.67}, "lowest_empty_orbital": {"eV": 13.76, "percent_on_the_guest": 20}}}}}, "structure": {"host": {"relaxed_in": "r²SCAN", "relaxed_by": "our DFT code", "cell": {"a": 5.438}, "sites": [["Ca", "4a", 0, 0, 0], ["F", "8c", 0.25, 0.25, 0.25]], "starting_structure": "a measured one from the Crystallography Open Database"}, "defect_in_r²SCAN": {"supercell_vectors_Å": [[-2.719, 5.438, 8.157], [8.157, 5.438, 2.719], [-8.157, 5.438, -2.719]], "the_16_nearest_atoms_from_the_guest_by_charge_Å": {"+2, not settled": [["F", 1.22, 0.91, 1.22], ["F", -1.21, -0.91, -1.22], ["F", -0.94, -1.21, 1.2], ["F", 1.2, -1.22, -0.95], ["F", -1.2, 1.22, 0.94], ["F", 0.95, 1.22, -1.2], ["F", 1.58, -1.64, 1.59], ["F", -1.57, 1.64, -1.6], ["Ca", 0.02, 2.76, 2.76], ["Ca", -0.01, -2.76, -2.77], ["Ca", 2.75, -0.12, 2.78], ["Ca", -2.79, 0.0, 2.75], ["Ca", -2.74, 2.79, -0.08], ["Ca", 2.75, -2.79, 0.07], ["Ca", -2.75, 0.12, -2.79], ["Ca", 2.8, 0.0, -2.76]], "+1, not settled": [["F", -1.28, -1.28, -1.28], ["F", -1.28, -1.28, 1.29], ["F", 1.28, 1.29, -1.28], ["F", 1.28, -1.29, -1.28], ["F", -1.28, 1.29, -1.28], ["F", 1.29, -1.28, 1.28], ["F", -1.28, 1.29, 1.29], ["F", 1.29, 1.29, 1.28], ["Ca", -2.73, -2.73, 0.01], ["Ca", -0.01, -2.73, -2.73], ["Ca", -2.73, 0.0, -2.74], ["Ca", -2.73, 2.74, 0.01], ["Ca", -2.73, 0.0, 2.73], ["Ca", 2.73, -2.73, -0.01], ["Ca", 0.01, -2.73, 2.73], ["Ca", 2.74, 0.0, -2.73]], "0, not settled": [["F", -1.38, 1.39, -0.22], ["F", 1.38, 1.38, -0.22], ["F", 1.38, -1.38, -0.22], ["F", -1.38, -1.39, -0.22], ["Ca", -2.8, 0.0, -1.65], ["F", -1.46, -1.46, 2.53], ["F", -1.46, 1.46, 2.53], ["Ca", 2.8, 0.0, -1.68], ["F", 1.46, -1.45, 2.55], ["F", 1.46, 1.44, 2.55], ["Ca", 0.0, 2.82, -1.67], ["Ca", 0.0, -2.82, -1.67], ["F", -1.37, 1.36, -2.92], ["F", -1.37, -1.37, -2.92], ["F", 1.36, 1.37, -2.92], ["F", 1.36, -1.37, -2.92]], "-1, not settled": [["F", -1.33, 1.3, -1.33], ["F", 1.32, -1.31, 1.32], ["F", 1.5, 1.45, -1.47], ["F", -1.5, -1.46, 1.47], ["F", -1.47, 1.46, 1.5], ["F", 1.47, -1.46, -1.5], ["F", 1.49, 1.52, 1.49], ["F", -1.48, -1.52, -1.49], ["Ca", 0.02, 2.69, -2.7], ["Ca", -0.02, -2.69, 2.7], ["Ca", -2.71, 2.69, 0.01], ["Ca", 2.71, -2.7, -0.01], ["Ca", 2.7, 0.01, 2.7], ["Ca", -2.71, -0.02, -2.7], ["Ca", 2.72, 2.71, 0.0], ["Ca", -0.01, 2.72, 2.72]], "-2, not settled": [["F", -1.98, 0.94, 0.97], ["F", 0.99, -1.96, 0.97], ["F", 1.0, 0.92, -2.0], ["F", 1.6, 1.54, 1.58], ["F", -1.96, 0.94, -1.98], ["F", -1.97, -2.0, 0.96], ["F", 1.01, -2.0, -1.98], ["Ca", -0.47, 2.17, 2.2], ["Ca", 2.24, 2.16, -0.47], ["Ca", 2.25, -0.51, 2.21], ["F", -1.95, -2.0, -1.99], ["F", 0.79, 3.69, 0.83], ["Ca", -0.48, 2.15, -3.21], ["Ca", -3.2, 2.16, -0.53], ["Ca", -3.18, -0.54, 2.2], ["F", 0.84, 0.75, 3.75]], "-3, not settled": [["F", 0.9, -2.2, 0.88], ["F", 0.89, 0.92, -2.26], ["F", -2.28, 0.96, 0.9], ["Ca", 2.04, -0.5, 1.99], ["Ca", -0.54, 2.01, 2.02], ["Ca", 2.0, 2.04, -0.52], ["F", -2.13, -2.07, 0.77], ["F", 0.81, -2.08, -2.14], ["F", -2.13, 0.82, -2.13], ["F", 1.85, 1.86, 1.86], ["F", 0.58, 3.57, 0.66], ["F", -2.12, -2.11, -2.16], ["F", 0.65, 0.63, 3.6], ["F", 3.61, 0.7, 0.59], ["Ca", -0.68, -3.32, 2.02], ["Ca", -3.34, -0.63, 2.04]], "-4, not settled": [["Ca", -0.55, 1.91, 1.94], ["Ca", 1.99, -0.54, 1.89], ["Ca", 1.93, 1.96, -0.58], ["F", 1.12, -2.47, 1.05], ["F", 1.08, 1.05, -2.52], ["F", -2.55, 1.18, 1.09], ["F", -2.17, -2.15, 0.69], ["F", 0.81, -2.15, -2.24], ["F", -2.18, 0.78, -2.24], ["F", 1.92, 1.88, 1.87], ["F", 0.54, 3.5, 0.59], ["F", 0.66, 0.57, 3.55], ["F", 3.6, 0.65, 0.49], ["F", -2.15, -2.18, -2.26], ["Ca", -3.31, -0.67, 1.97], ["Ca", -0.69, -3.36, 1.95]]}}}, "notes": {"on all the methods": ["Charges from +4 to −4 were calculated, in a supercell of 60 atoms whose images lie 10.2 Å apart. There, at one mean-value k-point, away from Γ, VASP relaxed 37 defect structures with PBEsol, and then, with r²SCAN, the best at each charge that the defect held. A relaxation stops, often at its first step in the second functional, once it is predicted to gain under 4 meV more in the first or 8 meV in the second (16 after its first step), and that gain is counted. One that runs out of steps may have up to 50 meV left. The size correction (after Kumagai and Oba) uses a static permittivity of 7.2.", "An electron that might trap itself beside it wasn't sought.", "Only the nearest neighbours are listed, so longer bonds may be left out.", "Every value leaves out spin–orbit coupling, which in r²SCAN hardly changes the host's gap.", "The host was relaxed with its symmetry kept. On a coarser k-mesh that both codes took, VASP's gap with the supercell's PAW files differs from our DFT code's in HSE06 by −0.006 eV (−0.1%), and in DD-RSH-CAM by −0.030 eV (−0.2%).", "DD-RSH-CAM's share of exact exchange comes from the electronic permittivity in r²SCAN, and wasn't made self-consistent. Fitted to the screening in the random-phase approximation on r²SCAN's bands, its inverse range is 1.51 Å⁻¹.", "The search can miss a lower structure. In the quickest 59 settled defects of a random sample, twelve further random starting structures at each charge that they held lowered the least energy at some Fermi level by over 0.1 eV in 8, in r²SCAN's first supercell, and by up to 1.3 eV (26% of that gap). This record's search had no such random structures.", "To scale any error here, 0.1 eV is 1.1% of this crystal's gap in HSE06. The tests and other runs of ours that the methods' notes cite mostly used earlier builds of the programs."], "on r²SCAN": ["The band edges are HSE06's, by our DFT code, 9.4 eV apart, with the top placed by VASP. Aligned by the mean electrostatic potential, HSE06's valence-band top lies 1.04 eV below r²SCAN's, and its conduction-band bottom 0.37 eV above r²SCAN's, whose gap is 8.04 eV with the supercell's settings. Unless it is said below, a deep level stays put while those edges move, so its depth changes by that edge's shift.", "The defect's levels aren't settled, since at a charge of +2 and −2 a run didn't finish or didn't settle.", "The study goes on without counting those runs of the defect, so none of the numbers below is settled.", "At a charge of 0, it has 4 F at 1.97 Å, where Ca had 8 F at 2.35 Å (of which 4 F are now 3.27 Å away), and lies 1.1 Å off the site. At a charge of −1, with one unpaired electron and 91% of the atoms' spin on one Pd, it has 8 F at 2.28 to 2.59 Å, where Ca had 8 F at 2.35 Å. At a charge of +1, with three unpaired electrons and 67% of the atoms' spin on one Pd, it has 8 F at 2.22 Å, where Ca had 8 F at 2.35 Å. At a charge of +2, it has 6 F at 1.95 Å, where Ca had 8 F at 2.35 Å (of which 2 F are now 2.78 Å away). At a charge of −2, it has 4 F at 2.40 to 2.72 Å, where Ca had 8 F at 2.35 Å (of which 4 F are now 2.94 to 3.43 Å away), and lies 0.9 Å off the site, and one F atom has moved 1.3 Å away from the defect's site.", "Formation energy, not settled: 1.31 eV with the Fermi level in mid-gap (−3.81 eV at the valence-band top and −7.18 eV at the conduction-band bottom), under the conditions of growth that favour the defect most, with chemical potentials, counted from the elements at 0 K, of 0.00 eV for Pd and −8.44 eV for Ca, in equilibrium with solid PdF₂ from the Materials Project. Where the energy is below zero, the defect would form until it had moved the Fermi level.", "At a charge of 0 the defect can capture an electron from the conduction-band bottom, which frees 4.93 eV. Its luminescence isn't settled, since its levels aren't, so these numbers are only for information. The atoms then move, by 11.6 amu^½ Å in mass-weighted distance, and give 2.42 eV to phonons, so the emission peaks at 2.50 eV. Of that relaxation, 0.66 eV is the correction for the cell's size, mostly for the ions' polarisation beyond it. The motion and its forces are only those within the cell. By the forces that set off that motion, the phonons' mean energy is 57 meV, and so the Huang–Rhys factor is 42. That makes the band 0.88 eV wide at half its height in the cold, and 0.98 eV at 300 K. The two states' parabolas cross 0.65 eV up, which is the classical barrier to capture without light. Any error in HSE06's gap passes into these energies.", "At a charge of +2 and −2 at least one starting structure didn't settle, or moved atoms too far out for this cell, and is left out. Where Pd has a partly filled d or f shell, its levels are less sure, since r²SCAN misplaces such a shell. The search stops at a charge of −4, though the defect may have room for more electrons. So a level may be missing, and the formation energy too high where the Fermi level is high.", "The chemical potentials rest on energies at 0 K in r²SCAN, by our DFT code, of the elements, the host and any competing phases, each relaxed within its symmetry and searched for lower magnetic states in small cells. Those phases were picked from lists of known and predicted crystals by earlier calculations and learned potentials' estimates, so one may have been missed. Unmeasured cells that seem to be only the host with a little of the guest weren't counted.", "The formation energy depends only on the difference between the two chemical potentials, and other pairs may give the same."], "on HSE06": ["The defect's levels aren't settled, since at a charge of +2 and −2 a run didn't finish or didn't settle. The study goes on without counting those runs of the defect, so none of the numbers below is settled.", "Our DFT code then relaxed the perfect cell and eleven of the defect's structures in HSE06, on the same lattice. The perfect cell's atoms hardly moved. The valence-band top is the perfect cell's highest level, moved by HSE06's step from its k-point to the true top, and the gap of 9.4 eV is HSE06's by our DFT code.", "At each structure's end our DFT code searched for a lower electronic state, with the net spin free. The atoms were held in that search, so it can miss a state that is lower only once they have moved. For the states that count it found none more than 0.03 eV lower.", "At a charge of +4 the defect was also relaxed from the structure and spin that it has in DD-RSH-CAM, which gave the state that counts, whose gain on relaxing is from there. At a charge of −2 the defect was also relaxed from the structure and spin that it has in DD-RSH-CAM, which gave no clearly lower state that it holds tightly.", "At a charge of 0, it has 4 F at 1.96 Å, where Ca had 8 F at 2.35 Å (of which 4 F are now 3.29 Å away), and lies 1.1 Å off the site. At a charge of +1, with one unpaired electron and 74% of the atoms' spin on one Pd, it has 6 F at 1.98 to 2.27 Å, where Ca had 8 F at 2.35 Å (of which 2 F are now 2.75 Å away). At a charge of −1, with one unpaired electron and 90% of the atoms' spin on one Pd, it has 8 F at 2.31 to 2.60 Å, where Ca had 8 F at 2.35 Å. At a charge of +2, it has 6 F at 1.92 Å, where Ca had 8 F at 2.35 Å (of which 2 F are now 2.86 Å away). At a charge of −2, it has 7 F at 2.49 to 2.94 Å, where Ca had 8 F at 2.35 Å (of which 1 F is now 3.33 Å away), and lies 0.8 Å off the site, and one F atom has moved 1.0 Å away from the defect's site.", "The defect's own relaxation in HSE06 gained 0.22 eV at +4, 0.08 eV at +2, 0.04 eV at +1, 0.02 eV at 0, 0.01 eV at −1, 0.07 eV at −2, 0.04 eV at −3 and 0.01 eV at −4.", "At a charge of 0 the defect can capture an electron from the conduction-band bottom, which frees 5.02 eV. Its luminescence isn't settled, since its levels aren't, so these numbers are only for information. The atoms then move, by 11.8 amu^½ Å in mass-weighted distance, and give 2.75 eV to phonons, so the emission peaks at 2.28 eV. Of that relaxation, 0.71 eV is the correction for the cell's size, mostly for the ions' polarisation beyond it. The motion and its forces are only those within the cell. By the forces that set off that motion, the phonons' mean energy is 57 meV, and so the Huang–Rhys factor is 48. That makes the band 0.93 eV wide at half its height in the cold, and 1.04 eV at 300 K. The two states' parabolas cross 0.47 eV up, which is the classical barrier to capture without light. Any error in HSE06's gap passes into these energies.", "At a charge of +2 and −2 at least one starting structure didn't settle, or moved atoms too far out for this cell, and is left out. Where Pd has a partly filled d or f shell, its levels are less sure, since its starting structures and spins come from semilocal functionals, and a hybrid too can misplace such a shell. The search stops at a charge of −4, though the defect may have room for more electrons. So a level may be missing where the Fermi level is high."], "on DD-RSH-CAM": ["The defect's levels aren't settled, since at a charge of +2 and −2 a run didn't finish or didn't settle. The study goes on without counting those runs of the defect, so none of the numbers below is settled.", "Our DFT code then relaxed the perfect cell and eleven of the defect's structures in DD-RSH-CAM, on the same lattice. The perfect cell's atoms hardly moved. The valence-band top is the perfect cell's highest level, moved by DD-RSH-CAM's step from its k-point to the true top, and the gap of 13.3 eV is DD-RSH-CAM's by our DFT code. DD-RSH-CAM's share of exact exchange falls from 100% at short range to 46% at long range, which is the inverse of the crystal's electronic permittivity, and is half way between at 0.3 Å.", "At each structure's end our DFT code searched for a lower electronic state, with the net spin free. The atoms were held in that search, so it can miss a state that is lower only once they have moved. At a charge of +4 the state that counts is that search's, with opposed moments and no net spin, and lies 4.10 eV below the state with no net spin from which the search began, which is part of its gain on relaxing.", "At a charge of +1 the defect was also relaxed from the structure and spin that it has in HSE06, which gave no clearly lower state that it holds tightly. At a charge of −2 the defect was also relaxed from the structure and spin that it has in HSE06, which gave no clearly lower state that it holds tightly.", "As the Fermi level rises through the gap, the defect's charge goes from +4 to +2, then +1, then 0, then −1, then −2, then −3, then −4. (+4/+2) isn't settled: at a charge of +3, its electron might trap itself in so polar a crystal, and no distortion that would trap it was calculated. Whatever that state's energy, the charges +4 and +2 cross 2.61 eV above the valence-band top and 10.73 eV below the conduction-band bottom.", "That puts (+2/+1) 7.79 eV, (+1/0) 5.78 eV, (0/−1) 4.93 eV, (−1/−2) 1.77 eV, (−2/−3) 1.17 eV and (−3/−4) 0.82 eV below HSE06's conduction-band bottom.", "At a charge of 0, it has 4 F at 1.94 Å, where Ca had 8 F at 2.35 Å (of which 4 F are now 3.35 Å away), and lies 1.1 Å off the site. At a charge of +1, with three unpaired electrons and 76% of the atoms' spin on one Pd, it has 8 F at 2.18 Å, where Ca had 8 F at 2.35 Å. At a charge of −1, with one unpaired electron and 93% of the atoms' spin on one Pd, it has 8 F at 2.33 to 2.61 Å, where Ca had 8 F at 2.35 Å. At a charge of +2, it has 6 F at 1.87 Å, where Ca had 8 F at 2.35 Å (of which 2 F are now 2.93 Å away). At a charge of −2, it has 8 F at 2.65 to 2.80 Å, where Ca had 8 F at 2.35 Å.", "The defect's own relaxation in DD-RSH-CAM gained 5.28 eV at +4, 0.46 eV at +2, 0.12 eV at +1, 0.08 eV at 0, 0.03 eV at −1, 0.33 eV at −2, 0.12 eV at −3 and 0.08 eV at −4.", "At a charge of −1 the defect can capture a hole from the valence-band top, which frees 6.88 eV. Its luminescence isn't settled, since in one parabola the forces would account for under half of the relaxation within the cell (as where a bond forms or breaks, or more rarely where one k-point sets the two states' unlike orientations apart in energy). The atoms then move, by 12.0 amu^½ Å in mass-weighted distance. Any error in DD-RSH-CAM's gap passes into these energies.", "At a charge of +2 and −2 at least one starting structure didn't settle, or moved atoms too far out for this cell, and is left out. Where Pd has a partly filled d or f shell, its levels are less sure, since its starting structures and spins come from semilocal functionals, and a hybrid too can misplace such a shell. The search stops at a charge of −4, though the defect may have room for more electrons. So a level may be missing where the Fermi level is high.", "No charge more positive than +4 was calculated, though it may reach one, so a level may be missing, and the formation energy too high."]}, "run_times": ["HSE06 single point, with a search for lower states, in our DFT code, 2 runs (60 atoms): 194 to 331 s each on 8 vCPUs (AMD EPYC, Intel Xeon).", "HSE06 relaxation, with a search for lower states, in our DFT code, 13 runs (60 atoms): 82 to 1,214 s each on 8 vCPUs (AMD EPYC, Intel Xeon).", "HSE06 band edges of the host in our DFT code (3 atoms): 7 s on 16 vCPUs (AMD EPYC).", "DD-RSH-CAM single point, with a search for lower states, in our DFT code, 2 runs (60 atoms): 270 to 912 s each on 8 vCPUs (AMD EPYC).", "DD-RSH-CAM relaxation, with a search for lower states, in our DFT code, 14 runs (60 atoms): 139 to 9,515 s each on 8 vCPUs (AMD EPYC, Intel Xeon).", "DD-RSH-CAM band edges of the host in our DFT code (3 atoms): 8 s on 16 vCPUs (AMD EPYC)."]}